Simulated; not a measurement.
{"formula": "Mg4Rh5Ga", "space_group": "P4/mmm", "property": "orbital make-up of the electronic states", "method": {"name": "r²SCAN, with Löwdin's projections of the states", "program": "our DFT code", "known_error": "In our tests on 61 crystals, our DFT code and VASP agreed within 0.05 eV on a centre and 1 point on a share nine times in ten, but another choice of orbitals often changes a share by 10 to 60% of itself, and typically moves a centre by 0.1 eV, or by 0.3 for an early metal's d and 0.7 for a metal's p."}, "notes": ["Our DFT code projects the states on free atoms' orbitals, made orthogonal by Löwdin's method, and our own script averages over energy, so counts and shares are approximate.", "A shell's centre is the mean energy of the middle 80% of its filled states, over all its element's atoms, and its marks are the means around their 10% and 90% points. Its count includes its share of the bonds, so a formally empty shell has one too.", "Energies are from the Fermi level, and states are counted down to −12 eV, or −17 for Ga 4s and Ga 4p. A shell may have gaps between its marks, so its centre is a mean and needn't be a level. Weight in a distant band can pull a mark far out, and the centre too.", "Densities of states are of both spins, and are converged to about 5%, except beside narrow peaks and in dips. Those at the Fermi level are averaged over about 0.1 eV, so beside a steep edge they take in its tail.", "The rest of the states lies in shells that aren't named, such as most elements' outer s, or in no orbital, as between the atoms. Most metals' empty p shells aren't projected on, so their neighbours' counts and shares take in part of that weight."], "structure": {"cell": {"a": 3.063, "c": 15.418}, "sites": [["Mg", "2g", 0, 0, 0.1011], ["Mg", "2g", 0, 0, 0.3026], ["Rh", "1c", 0.5, 0.5, 0], ["Rh", "2h", 0.5, 0.5, 0.2022], ["Rh", "2h", 0.5, 0.5, 0.408], ["Ga", "1b", 0, 0, 0.5]], "relaxed_in": "r²SCAN", "starting_structure": "a calculated one from the Alexandria database"}, "values": {"filled_shells": {"Rh 4d": {"electrons_per_atom": 8.7, "centre_eV": -1.91, "lower_mark_eV": -3.6, "upper_mark_eV": -0.6}, "Ga 4s": {"electrons_per_atom": 1.1, "centre_eV": -7.17, "lower_mark_eV": -9.2, "upper_mark_eV": -3.1}, "Ga 4p": {"electrons_per_atom": 2.2, "centre_eV": -3.74, "lower_mark_eV": -7.1, "upper_mark_eV": -0.9}}, "states_at_the_fermi_level_per_eV_per_atom": 0.4, "mean_states_per_eV_per_atom_in_ranges_from_the_fermi_level": {"−1.5 to 0 eV": 1.34, "−0.3 to 0 eV": 0.56, "0 to 0.3 eV": 0.36, "0 to 1.5 eV": 0.25}, "shares_at_the_fermi_level_percent": {"Rh 4d": 64, "Ga 4p": 6, "Ga 4s": 1, "the rest": 29}, "states_at_the_fermi_level_per_eV_per_atom_of_its_element": {"Rh 4d": 0.51, "Ga 4s": 0.023, "Ga 4p": 0.23}}, "ground_state": {"method": "r²SCAN", "program": "our DFT code", "energy_above_hull_meV_per_atom": 18, "magnetic_order": "none"}, "notes_on_the_results": {"notes": ["Within 1.5 eV of the Fermi level the density of states, per eV and atom and averaged over about 0.1 eV, is highest (2.00) at −0.95 eV. It stays above half of that from −1.83 to −0.38 eV, which reaches beyond those 1.5 eV. Within 1.5 eV of the Fermi level it is lowest (0.18) at +1.05 eV."]}, "run_times": {"this_property": ["Our DFT code, r²SCAN single point with density of states (10 atoms, 432 k-points, 2,205-point k-mesh for the density of states): 14 s on 16 vCPUs (AMD EPYC)."]}}